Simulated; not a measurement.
{"formula": "C17H11BrN2", "space_group": "P-1", "property": "orbital make-up of the electronic states", "method": {"name": "r²SCAN+rVV10, with Löwdin's projections of the states", "program": "our DFT code", "known_error": "In our tests on 61 crystals, our DFT code and VASP agreed within 0.05 eV on a centre and 1 point on a share nine times in ten, but another choice of orbitals often changes a share by 10 to 60% of itself, and typically moves a centre by 0.1 eV, or by 0.3 for an early metal's d and 0.7 for a metal's p."}, "notes": ["Our DFT code projects the states on free atoms' orbitals, made orthogonal by Löwdin's method, and our own script averages over energy, so counts and shares are approximate.", "A shell's centre is the mean energy of the middle 80% of its filled states, over all its element's atoms, and its marks are the means around their 10% and 90% points. Its count includes its share of the bonds, so a formally empty shell has one too.", "Energies are from the valence-band top, and states are counted down to −12 eV. A shell may have gaps between its marks, so its centre is a mean and needn't be a level. Weight in a distant band can pull a mark far out, and the centre too.", "The shares of the highest filled and the lowest empty state are means over any states that are degenerate with them. Those within 0.3 eV can differ, since a flatter band nearby can outweigh that state.", "The rest of the states lies in shells that aren't named, such as most elements' outer s, or in no orbital, as between the atoms.", "These states are calculated without spin–orbit coupling, which would split Br 4p."], "caution": "Some of these results are doubtful; see the notes after them.", "values": {"filled_shells": {"C 2p": {"electrons_per_atom": 2.7, "centre_eV": -5.26, "lower_mark_eV": -9.8, "upper_mark_eV": -1.4}, "H 1s": {"electrons_per_atom": 0.7, "centre_eV": -6.49, "lower_mark_eV": -10.1, "upper_mark_eV": -3.7}, "N 2p": {"electrons_per_atom": 3.4, "centre_eV": -5.0, "lower_mark_eV": -10.6, "upper_mark_eV": -1.9}, "Br 4p": {"electrons_per_atom": 5.0, "centre_eV": -2.97, "lower_mark_eV": -6.1, "upper_mark_eV": -1.9}}, "shares_within_0.3_eV_of_the_valence_band_top_percent": {"C 2p": 91, "Br 4p": 7, "N 2p": 1, "the rest": 1}, "shares_within_0.3_eV_of_the_conduction_band_bottom_percent": {"C 2p": 95, "Br 4p": 2, "the rest": 3}, "shares_of_the_highest_filled_state_percent": {"C 2p": 91, "Br 4p": 6, "N 2p": 1, "the rest": 1}, "shares_of_the_lowest_empty_state_percent": {"C 2p": 95, "Br 4p": 2, "the rest": 4}}, "structure": {"cell": {"a": 8.014, "b": 8.763, "c": 9.49, "alpha": 75.79, "beta": 81.91, "gamma": 76.67}, "sites": [["C", "2i", 0.0599, 0.2659, 0.4458], ["C", "2i", 0.0896, 0.1354, 0.5597], ["C", "2i", 0.1507, 0.2055, 0.9601], ["C", "2i", 0.1754, 0.3239, 0.8322], ["C", "2i", 0.175, 0.2268, 0.0931], ["C", "2i", 0.2203, 0.4623, 0.8405], ["C", "2i", 0.2224, 0.369, 0.1062], ["C", "2i", 0.243, 0.492, 0.9764], ["C", "2i", 0.2471, 0.3945, 0.241], ["C", "2i", 0.2834, 0.6343, 0.9909], ["C", "2i", 0.2937, 0.5344, 0.2539], ["C", "2i", 0.3128, 0.659, 0.1248], ["C", "2i", 0.3202, 0.5594, 0.3907], ["C", "2i", 0.3355, 0.1532, 0.441], ["C", "2i", 0.3609, 0.7998, 0.1406], ["C", "2i", 0.3646, 0.6975, 0.4009], ["C", "2i", 0.387, 0.8182, 0.2742], ["H", "2i", -0.0029, 0.0883, 0.6434], ["H", "2i", 0.0544, 0.6491, 0.589], ["H", "2i", 0.1136, 0.0968, 0.9518], ["H", "2i", 0.1594, 0.3032, 0.7273], ["H", "2i", 0.1569, 0.1356, 0.191], ["H", "2i", 0.2424, 0.552, 0.7427], ["H", "2i", 0.3052, 0.4659, 0.4876], ["H", "2i", 0.3824, 0.7156, 0.5064], ["H", "2i", 0.3798, 0.8921, 0.044], ["H", "2i", 0.4276, 0.9249, 0.2831], ["H", "2i", 0.4708, 0.132, 0.404], ["N", "2i", 0.218, 0.2763, 0.37], ["N", "2i", 0.2617, 0.0661, 0.5558], ["Br", "2i", 0.2901, 0.8041, 0.8221]], "relaxed_in": "r²SCAN+rVV10", "starting_structure": "a measured one from the Crystallography Open Database"}, "ground_state": {"method": "r²SCAN+rVV10", "program": "our DFT code", "energy_above_hull_meV_per_atom": 252, "magnetic_order": "none"}, "notes_on_the_results": {"notes": ["What a shell has below the lowest energy that is counted, as in the 2s bands of N, O and F, is left out, so its count can be short. That limit may run through a band here, so the marks and centres of H 1s and N 2p may depend on it.", "The remaining notes are on the crystal's structure and ground state.", "In our tests on crystals of molecules, so narrow a gap in r²SCAN+rVV10 was typically 25 to 40% narrower than HSE06's, which may itself be too narrow."]}, "run_times": {"this_property": ["Our DFT code, r²SCAN+rVV10 single point with density of states (62 atoms, 36 k-points, 294-point k-mesh for the density of states): 4.1 min on 16 vCPUs (Intel Xeon)."]}}